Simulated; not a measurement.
{"formula": "C8H18Cl3O5Pr", "space_group": "P-1", "property": "band gap", "method": {"name": "HSE06, without phonons or spin–orbit coupling", "program": "our DFT code", "known_error": "In our tests on crystals of molecules or rare-gas atoms, HSE06's gap was 2 to 4.6 eV narrower than our G₀W₀'s and 3.8 narrower than one measured band gap, though 0.3 above one edge of absorption."}, "notes": ["Real 4f levels can lie within the gap, and absorb light below it.", "Coordinates of k are in the reciprocal axes of the conventional cell.", "The remaining notes are on the crystal's structure and ground state.", "Pr is calculated as trivalent, with its 4f electrons held in the core, so their moment and levels are left out. Its PAW file is pslibrary's, regenerated with an added f projector that was set by agreement with VASP.", "Pr's filled 4f level can really lie above the anions' bands, and narrow the gap greatly. Pr₂O₃'s measured optical gap is 3.9 eV (quoted by Boust et al., arXiv:2110.00400), while in our test HSE06 gave 5.3 with Pr's 4f shell frozen."], "structure": {"cell": {"a": 8.384, "b": 9.32, "c": 9.5, "alpha": 86.28, "beta": 72.52, "gamma": 78.02}, "sites": [["Pr", "2i", 0.0067, 0.2973, 0.1655], ["H", "2i", -0.0011, 0.8931, 0.4517], ["H", "2i", 0.1092, 0.74, 0.3368], ["H", "2i", 0.1326, 0.3758, 0.5795], ["H", "2i", 0.1448, 0.0647, 0.8119], ["H", "2i", 0.1583, 0.8848, 0.0125], ["H", "2i", 0.1965, 0.5105, 0.3392], ["H", "2i", 0.2337, 0.2072, 0.4836], ["H", "2i", 0.264, 0.3556, 0.8717], ["H", "2i", 0.3036, 0.8744, 0.4028], ["H", "2i", 0.3303, 0.6899, 0.4721], ["H", "2i", 0.3394, 1, 0.8554], ["H", "2i", 0.3699, 0.9825, 0.5845], ["H", "2i", 0.3864, 0.4041, 0.3672], ["H", "2i", 0.3875, 0.4706, 0.0707], ["H", "2i", 0.427, 0.8075, 0.6645], ["H", "2i", 0.4717, 0.1437, 0.9966], ["H", "2i", 0.4562, 0.6652, 0.8765], ["H", "2i", 0.4715, 0.7135, 0.1297], ["C", "2i", 0.0815, 0.7847, 0.4471], ["C", "2i", 0.1624, 0.3189, 0.475], ["C", "2i", 0.2421, 0.7958, 0.4799], ["C", "2i", 0.243, 0.9676, 0.8152], ["C", "2i", 0.2643, 0.3987, 0.3504], ["C", "2i", 0.322, 0.9001, 0.6651], ["C", "2i", 0.4232, 0.3546, 0.0963], ["C", "2i", 0.4345, 0.2592, 0.9707], ["O", "2i", 0.0078, 0.3083, 0.4439], ["O", "2i", 0.168, 0.8588, 0.9111], ["O", "2i", 0.1908, 0.8504, 0.6274], ["O", "2i", 0.2709, 0.2775, 0.9461], ["O", "2i", 0.2905, 0.3173, 0.2199], ["Cl", "2i", 0.0683, 0.6012, 0.1094], ["Cl", "2i", 0.192, 0.0105, 0.1752], ["Cl", "2i", 0.313, 0.5152, 0.7103]], "relaxed_in": "r²SCAN+rVV10", "starting_structure": "a measured one from the Crystallography Open Database"}, "values": {"band_gap_eV": 6.54, "gap_type": "indirect, but nearly direct", "valence_top_at": "Γ", "conduction_bottom_at": "zone-boundary point k = (0.5, 0.5, 0)", "least_direct_gap_eV": 6.57, "least_direct_gap_at": "Γ"}, "ground_state": {"method": "r²SCAN+rVV10", "program": "our DFT code", "energy_above_hull_meV_per_atom": 167, "band_gap_eV": 5.54, "magnetic_order_without_4f_moments": "none"}, "run_times": {"this_property": ["Our DFT code, HSE06 single point with band energies (70 atoms, 12 k-points, bands at 7 k-points): 11 min on 32 vCPUs (Intel Xeon)."]}}